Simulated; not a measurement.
{"formula": "CaPt2In", "space_group": "P6_3/mmc", "property": "electric field gradients and quadrupole couplings", "method": {"name": "r²SCAN", "program": "dft", "known_error": "These runs use's own PAW data, which differ from the ground state's."}, "notes": ["The gradients are for atoms at rest. Vzz is the tensor's principal value of largest size. A coupling is the size of eQVzz/h, for the isotope's tabulated quadrupole moment Q (Stone, IAEA, INDC(NDS)-0833, 2021).", "Spin–orbit coupling is left out, which can move the gradients at and beside Pt and In. In our tests it moved some heavy elements' by next to nothing, and Bi's in Bi₂Se₃ by over half.", "We haven't compared a gradient at Pt with measurement, so the known error doesn't cover it."], "caution": "Some of these results are doubtful; see the notes after them.", "structure": {"cell": {"a": 4.562, "c": 9.024}, "sites": [["Ca", "2c", "1/3", "2/3", 0.25], ["Pt", "4f", "1/3", "2/3", 0.5873], ["In", "2a", 0, 0, 0]], "relaxed_in": "r²SCAN", "starting_structure": "a calculated one from the Alexandria database"}, "values": {"sites": {"Ca": {"Vzz_1e21_V_per_m2": -1.68, "asymmetry": 0.0, "isotope": "43Ca", "quadrupole_coupling_size_MHz": 1.66, "highest_NQR_line_MHz": 0.355}, "Pt": {"Vzz_1e21_V_per_m2": -8.3, "asymmetry": 0.0, "Vzz_axis": "along c (along its bonds to Ca and Pt)"}, "In": {"Vzz_1e21_V_per_m2": 16.3, "asymmetry": 0.0, "isotope": "115In", "quadrupole_coupling_size_MHz": 305, "highest_NQR_line_MHz": 50.8}}}, "ground_state": {"method": "r²SCAN", "program": "dft", "energy_above_hull_meV_per_atom": 84, "magnetic_order": "none"}, "notes_on_the_results": {"notes": ["By Löwdin's projections in the DFT code, Pt's d orbitals hold 9.18 electrons, and dxy + dx²−y² − (dxz + dyz)/2 − dz² is −0.08, with z along the axis of Vzz. These counts move charge from anions to cations, so they compare only between sites with like neighbours, and to about 0.03 electron. A positive imbalance makes Vzz more positive, but uneven p orbitals, which aren't counted, often outweigh it.", "The gradient at Pt is what is left of large parts that cancel.", "At Ca and In, a coarser mesh of k-points may change the gradient by up to a quarter, or by 0.04 × 10²¹ V/m² where it is small."]}, "run_times": {"this_property": ["r²SCAN single point with electric field gradients (8 atoms, 2,916 k-points): 47 s on 4 vCPUs (Intel Xeon).", "r²SCAN single point with electric field gradients on a coarser k-mesh as a check (8 atoms, 1,372 k-points): 18 s on 4 vCPUs (Intel Xeon).", "r²SCAN single point (8 atoms, 726 k-points): 14 s on 4 vCPUs (AMD EPYC).", "Together these used 5.3 vCPU-minutes."]}}